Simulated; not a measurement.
{"material": "amorphous Sn₆₁Si₂₇In₁₂ oxide", "family": "amorphous oxide semiconductors", "design": {"base": "Sn", "second": "In", "second_percent": 12, "third": "Si", "third_percent": 27, "fourth": null, "fourth_percent": 0}, "nominal_atomic_percent": {"In": 4.08, "O": 65.99, "Si": 9.18, "Sn": 20.75}, "method": "One cell of this glass, which learned potentials quenched from the melt and DFT then relaxed. One cell's values scatter about the glass's. Springs kept the hot anions from pairing. So fast a quench leaves more disorder than a real glass has, and the composition may really crystallise or unmix. VASP then calculated the cells in r²SCAN+rVV10 at one k-point, without spin. A cell counts as relaxed if no force is over 0.15 eV/Å. A learned potential proposes how the ions follow a strain or a field, and directions in which it slides are pinned. That can leave one cell's modulus a fifth too high. The moduli are Voigt's averages, an upper bound. Neighbours are counted within 1.32 times the cation's usual distance to its three nearest anions, and their means are over the cations. The mean bond length averages each kind of bond's median. The formation energy is from the elements' crystals and molecules, whose runs had their own cutoff and k-meshes, with no correction. The electrons' responses are plain r²SCAN's. ε∞ is from our DFT code, by perturbation theory on a 3×3×3 mesh, with the cells as VASP had relaxed them. The ions' part of κ is VASP's, with Born charges from a finite field at one k-point. The spectrum is VASP's, of independent electrons on a 3×3×3 mesh, with the empty bands raised by HSE06's shift. Tauc's line is fitted where α is 30,000 to 200,000 per cm, and no gap is given where it ends well below the cells' lowest transitions. The index is at 633 nm, from our DFT code's ε∞, with that spectrum's dispersion.", "check_against_measurements": {"summary": "Against measurements on dense films and bulk glasses of oxides and oxynitrides, this method's mean error, and its root-mean-square error in a change, were: density 1% low and 5% (45 cases); Young's modulus 18% low and 21% (29 cases); index 1% high and 3% (34 cases); dielectric constant κ 3% low and 37% (76 cases); Tauc gap 13% low and 23% (31 cases, and 1 with no value). Over amorphous materials of all sorts, they were 1% high and 2% for 50 bond lengths, and 1% high and 13% for 53 coordination numbers. No formation energy or thermal conductivity was compared. Those cases had ε∞ from VASP's finite field at one k-point, so the index and κ with our DFT code's ε∞ haven't been compared with measurements.", "properties": {"density": {"bar": "met", "least_change_taken_as_resolved": "12%"}, "Young's modulus": {"bar": "missed, with an error in a change of 21% (23% among films), against a bar of 11% and 64% for predicting no change", "least_change_taken_as_resolved": "26%"}, "refractive index": {"bar": "missed, with an error in a change of 4.1% among films, against a bar of 3.5% and 19% for predicting no change", "least_change_taken_as_resolved": "7%"}, "dielectric constant κ": {"bar": "missed, with an error in a change of 37% (45% among films), against a bar of 15% and 90% for predicting no change", "least_change_taken_as_resolved": "57%"}, "mean bond length": {"bar": "missed, with an error in a change of 2.7% among films, against a bar of 2% and 22% for predicting no change", "least_change_taken_as_resolved": "4%"}, "mean coordination number": {"bar": "missed, with an error in a change of 13% (15% among films), against a bar of 10% and 69% for predicting no change", "least_change_taken_as_resolved": "17%"}}}, "atoms_in_the_cell": {"In": 4, "O": 64, "Si": 9, "Sn": 20}, "density_g_per_cm3": 5.485, "youngs_modulus_gpa": 114.57, "mean_coordination": 5.152, "mean_bond_length_angstrom": 1.979, "formation_energy_ev_per_atom": -2.066, "static_dielectric_constant": 10.451, "refractive_index": 1.944, "bulk_modulus_gpa": 99.289, "shear_modulus_gpa": 43.806, "electronic_dielectric_constant": 3.65, "hse06_gap_between_levels_at_gamma_ev": 2.818, "failures": [], "structure_from_the_learned_potential": {"cubic_cell_side_angstrom": 10.785, "positions_angstrom": {"In": [[0.814, 5.09, 7.878], [4.525, 7.215, 7.852], [1.948, 2.523, 1.705], [5.982, 6.449, 0.298]], "O": [[1.925, 0.481, 6.469], [3.7, 4.536, 0.003], [9.173, 4.803, 10.287], [6.167, 4.612, 6.355], [6.534, 4.473, 0.691], [8.141, 9.62, 6.177], [1.647, 5.694, 6.088], [0.413, 4.802, 1.619], [4.002, 5.26, 4.932], [3.783, 2.03, 0.469], [3.65, 10.662, 8.985], [7.327, 0.678, 8.601], [9.102, 10.178, 10.524], [8.5, 2.396, 10.581], [5.168, 10.763, 6.454], [1.574, 6.495, 3.657], [3.384, 1.021, 4.275], [7.038, 5.903, 9.214], [8.414, 3.908, 5.191], [5.622, 3.116, 3.952], [9.525, 7.135, 2.78], [2.448, 6.618, 1.071], [2.888, 3.813, 2.881], [9.909, 6.334, 7.91], [0.836, 2.848, 10.685], [10.12, 10.144, 2.178], [6.645, 1.639, 1.699], [0.538, 9.072, 8.994], [8.133, 3.468, 7.813], [1.411, 8.711, 2.428], [5.955, 8.738, 7.918], [8.861, 8.539, 8.573], [1.237, 2.556, 4.871], [8.346, 6.891, 5.453], [5.732, 10.66, 10.472], [6.833, 5.527, 3.356], [2.849, 8.408, 7.093], [0.331, 8.549, 5.86], [7.405, 9.953, 1.814], [3.983, 5.266, 7.6], [4.697, 9.974, 2.177], [1.736, 5.925, 9.455], [6.274, 0.119, 4.191], [8.675, 3.839, 2.613], [1.034, 0.057, 4.018], [4.916, 6.925, 2.056], [9.472, 1.212, 5.263], [10.654, 2.2, 2.338], [10.587, 4.65, 4.316], [3.172, 9.0, 0.264], [6.889, 2.007, 6.164], [5.533, 2.976, 9.387], [10.307, 7.571, 0.292], [2.871, 2.872, 8.965], [4.099, 2.923, 6.253], [3.607, 8.053, 4.13], [7.711, 7.595, 0.348], [6.366, 8.509, 3.747], [1.949, 0.382, 1.578], [4.268, 6.856, 9.93], [1.288, 0.775, 9.273], [9.899, 0.143, 7.972], [0.438, 3.127, 8.062], [5.506, 7.316, 5.893]], "Si": [[1.935, 1.026, 4.974], [2.966, 5.962, 10.433], [1.318, 2.364, 9.168], [9.866, 9.786, 9.101], [4.535, 4.464, 6.329], [7.38, 3.573, 6.388], [4.057, 3.143, 10.02], [0.897, 10.284, 2.51], [6.163, 9.937, 2.894]], "Sn": [[5.547, 10.599, 8.451], [0.572, 6.715, 1.866], [8.431, 0.789, 6.859], [9.916, 3.504, 0.882], [3.75, 0.04, 0.354], [7.51, 0.675, 0.195], [6.667, 3.493, 2.409], [9.44, 7.939, 6.66], [5.28, 6.622, 4.033], [1.906, 4.588, 4.354], [9.993, 2.724, 4.19], [8.928, 6.719, 9.678], [1.939, 10.104, 8.025], [6.247, 9.154, 5.758], [7.356, 3.9, 9.611], [5.09, 1.592, 5.078], [8.773, 5.626, 4.001], [3.382, 8.241, 2.066], [8.992, 8.708, 1.439], [1.999, 7.603, 5.371]]}}, "structure_relaxed_by_dft": {"cubic_cell_side_angstrom": 10.756, "positions_angstrom": {"In": [[0.804, 5.064, 7.867], [4.54, 7.179, 7.836], [1.961, 2.534, 1.699], [5.962, 6.434, 0.295]], "O": [[1.954, 0.478, 6.461], [3.673, 4.522, 10.73], [9.153, 4.796, 10.258], [6.148, 4.597, 6.355], [6.499, 4.453, 0.674], [8.127, 9.608, 6.161], [1.647, 5.688, 6.09], [0.408, 4.795, 1.611], [3.991, 5.249, 4.932], [3.778, 2.032, 0.462], [3.635, 10.638, 8.961], [7.307, 0.683, 8.59], [9.088, 10.148, 10.504], [8.488, 2.384, 10.542], [5.142, 10.72, 6.431], [1.565, 6.488, 3.658], [3.376, 1.017, 4.238], [7.013, 5.89, 9.166], [8.386, 3.895, 5.166], [5.602, 3.106, 3.94], [9.492, 7.122, 2.783], [2.442, 6.599, 1.076], [2.886, 3.834, 2.874], [9.874, 6.313, 7.88], [0.84, 2.851, 10.644], [10.072, 10.126, 2.193], [6.631, 1.635, 1.675], [0.536, 9.011, 8.96], [8.13, 3.435, 7.79], [1.402, 8.696, 2.421], [5.96, 8.716, 7.91], [8.821, 8.525, 8.555], [1.239, 2.558, 4.874], [8.321, 6.884, 5.438], [5.71, 10.62, 10.448], [6.814, 5.515, 3.345], [2.856, 8.377, 7.084], [0.335, 8.533, 5.85], [7.378, 9.922, 1.795], [3.963, 5.232, 7.61], [4.677, 9.947, 2.17], [1.711, 5.943, 9.425], [6.268, 0.13, 4.173], [8.65, 3.828, 2.586], [1.023, 0.059, 4.024], [4.9, 6.906, 2.047], [9.453, 1.22, 5.254], [10.635, 2.185, 2.331], [10.563, 4.646, 4.308], [3.148, 8.975, 0.249], [6.864, 1.995, 6.153], [5.522, 2.953, 9.341], [10.28, 7.556, 0.293], [2.857, 2.834, 8.914], [4.077, 2.901, 6.24], [3.604, 8.045, 4.127], [7.684, 7.575, 0.354], [6.362, 8.488, 3.738], [1.941, 0.391, 1.576], [4.255, 6.852, 9.907], [1.271, 0.745, 9.274], [9.889, 0.142, 7.952], [0.413, 3.093, 8.02], [5.507, 7.286, 5.885]], "Si": [[1.935, 1.028, 4.966], [2.949, 5.958, 10.399], [1.3, 2.335, 9.13], [9.848, 9.755, 9.083], [4.515, 4.444, 6.326], [7.363, 3.561, 6.372], [4.04, 3.13, 9.968], [0.883, 10.269, 2.511], [6.149, 9.914, 2.882]], "Sn": [[5.528, 10.571, 8.427], [0.571, 6.705, 1.867], [8.422, 0.805, 6.855], [9.894, 3.487, 0.871], [3.731, 0.041, 0.353], [7.494, 0.668, 0.173], [6.646, 3.483, 2.396], [9.414, 7.928, 6.65], [5.266, 6.608, 4.021], [1.906, 4.585, 4.359], [9.977, 2.719, 4.171], [8.904, 6.706, 9.653], [1.933, 10.059, 8.009], [6.241, 9.126, 5.744], [7.341, 3.889, 9.577], [5.074, 1.578, 5.063], [8.747, 5.613, 3.991], [3.371, 8.224, 2.058], [8.964, 8.681, 1.448], [2.003, 7.591, 5.365]]}}, "run_times": ["r²SCAN response to a field in our DFT code, 4 runs (97 to 100 atoms): 25 to 38 s each on one H100."]}